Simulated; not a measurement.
{"formula": "Ti8VBi2", "space_group": "C2/m", "property": "plasma frequency and Fermi velocity", "method": {"name": "r²SCAN", "program": "The DFT code and BoltzTraP2 26.3.1", "known_error": "In our tests on 28 metals, its plasma frequencies missed the measured ones by 13% in the median and were mostly too high, most of all in the magnets Fe and FeSn, at 1.7 and 2.6 times the measured."}, "notes": ["BoltzTraP2 interpolated the bands from 1102 irreducible k-points. The sums over the Fermi surface are at 300 K, without spin–orbit coupling. The plasma frequency is Drude's, unscreened. All electrons are taken to have one mean free path λ, which isn't calculated. Correlations that make electrons heavier are left out.", "These are the figures of the magnetic order that is given, and can change much with that order.", "The remaining notes are on the crystal's structure and ground state.", "r²SCAN can give a metal moments that are too large, or that the real one lacks, and can choose the wrong order."], "values": {"plasma_frequency_eV": 1.21, "rms_fermi_velocity_1e5_m_per_s": 1.37, "resistivity_times_mean_free_path_1e-16_ohm_m2": 50.7, "lowest_plasma_frequency_eV": 1.08, "highest_plasma_frequency_eV": 1.38, "resistivity_times_mean_free_path_along_best_axis_1e-16_ohm_m2": 41.6, "resistivity_times_mean_free_path_along_worst_axis_1e-16_ohm_m2": 58.9}, "structure": {"cell": {"a": 14.406, "b": 4.81, "c": 6.292, "beta": 112.11}, "sites": [["Ti", "4i", 0.1021, 0, 0.4075], ["Ti", "4i", 0.1374, 0, 0.8763], ["Ti", "4i", 0.3375, 0, 0.8365], ["Ti", "4i", 0.4957, 0, 0.2514], ["V", "2a", 0, 0, 0], ["Bi", "4i", 0.3061, 0, 0.3244]], "relaxed_in": "r²SCAN", "starting_structure": "a calculated one from the Alexandria database"}, "ground_state": {"method": "r²SCAN", "program": "dft", "energy_above_hull_meV_per_atom": 78, "magnetic_order": "antiferromagnetic"}, "notes_on_the_results": {"notes": ["The plasma frequency is 1.38 eV at 6° from the normal to the ab plane, 1.15 at 6° from a and 1.08 along b, with a root mean square of 1.21. On their own k-mesh, these sums have 0.55 states per eV and atom at the Fermi level.", "The resistivity times λ is 41.6 × 10⁻¹⁶ Ω m² normal to the ab plane, 55.3 along a and 58.9 along b, with a harmonic mean of 50.7."]}, "run_times": {"this_property": ["r²SCAN single point with band energies, 9 runs (22 atoms, 240 k-points, spin-polarised): from 89 s (bands at 144 k-points) to 6.1 min (bands at 320 k-points) on 16 vCPUs, summing to 31 min.", "BoltzTraP2, band interpolation and Boltzmann transport, 4 runs (22 atoms): from 6 s (26 bands, 58 irreducible k-points) to 17 s (28 bands, 1,102 irreducible k-points) on 4 vCPUs (AMD EPYC), summing to 35 s.", "Together these used 8.3 vCPU-hours."]}}